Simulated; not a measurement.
{"property": "hyperfine couplings of a paramagnetic defect, as ESR and ENDOR would see them", "host": "wurtzite ZnO", "formula": "ZnO", "defect": "a vacancy of Zn next to an interstitial H", "symbol": "v_Zn–H_i", "charge": 1, "spin_S": "1", "method": "Every coupling is calculated by DFT, and not measured, in the plane-wave PAW program VASP 6.6.1 (a patched build), with the tensors as in Szász, Hornos, Marsman and Gali (Phys. Rev. B 88, 075202). Each is under its method's name: the screened hybrid HSE06; DD-PBE0, an unscreened hybrid with a share of 1/ε∞ = 0.229 of exact exchange (with ε∞ from r²SCAN in our DFT code); the meta-GGA r²SCAN; or the GGA PBEsol. With less exact exchange a trapped carrier tends to spread further. The cell has 140 sites, on r²SCAN's lattice from our DFT code, with the Γ point alone, a cutoff of 400 eV and the PAW files H, O and Zn_GW. The starting structure and the spin came from an earlier search over sites, shapes and spins, in r²SCAN and HSE06 in our DFT code. HSE06 relaxed it at that spin, aiming at forces under 0.05 eV/Å. Each method was then made self-consistent at that one structure and spin, from HSE06's orbitals. To show the one k-point's error, which is probably smaller in the hybrids, PBEsol was also run on a 2×2×2 Monkhorst–Pack mesh. The contact term includes VASP's perturbative term for the core's polarisation at O, which VASP finds with a GGA's potential in every method. It leaves out the frozen core's polarisation at Zn. No zero-field splitting is given, since this method can't give one for spins on heavier atoms or on separate anions. The calculation is scalar-relativistic, with no spin–orbit coupling, and so has no g shift and no orbital term. It has no vibrations either. Nuclear spins, moments and abundances are from EasySpin's table, after Stone (IAEA INDC(NDS)-0658 and 0650). For Zn the quadrupole moment is from Stone's later table (INDC(NDS)-0833).", "lab_check": "For nuclei other than transition-metal guests' own, the method passed its check against 73 measured couplings of 45 centres: HSE06's median error in a coupling's size was 7%, with 65 within 30%. DD-PBE0's was 7%, r²SCAN's 10% and PBEsol's 19%. HSE06's median error in 16 measured quadrupole couplings' sizes was 8%, and 58 of 71 centres had the point group of their source's model. Signs weren't checked, and many of the measured values were read from abstracts or from others' tables. Another 8 measured centres have no finished calculation.", "known_error": "In tests in HSE06 on a few centres, the largest coupling of the atom with the most spin changed by up to 7% in a cell twice as large (5 centres, in SiC, AlN, Si₃N₄ and HfO₂), by up to 3% with a higher cutoff and finer grids (9 centres), and by under 1% when relaxed further (10). In the first two of those tests, weaker couplings changed by up to 11% and 6%. All of those were at the Γ point. For five more centres in smaller cells of InGaZnO₄, In₂O₃ and ZnO, three of them at a mean-value point, the higher cutoff and finer grids changed none by over 4%. In narrower gaps the spin reaches further, and the errors are larger: for Se⁺ in Si, in PBEsol, 512 sites on a mesh changed the nearest Si's coupling by about 20%, and a weaker one by over a factor of two. Each PAW file was tested on a few small radicals or free ions, against all-electron X2C in PySCF in the same functional, with the coupling's operator by our own code. Each isotope below has VASP's error in a for the worst test with s-like spin, and for the worst with pure p or d spin, whose a comes from polarisation alone, where there was such a test. Those errors are percentages of the all-electron HSE06 value, and a positive one lies on the side away from zero. With p or d spin, much of r²SCAN's and PBEsol's difference from HSE06 in a is this error in the core's treatment, so b and the atoms' spins compare the functionals more fairly. The field gradients weren't tested in that way. Quadrupole couplings of B, Zn, Ga, Ge and In may be somewhat off. Searching 61 defects again, with three times the random moves, found a lower state at 7 of their 183 stable charges (4%).", "definitions": "Couplings are for H = S·A·I, with the state's whole spin S, and include the sign of the isotope's magnetic moment. The isotropic part a is the contact term. The axial part b is half of the dipolar principal value of largest size, so an axial tensor has a + 2b along its axis and a − b across it. At g = 2, 28.0 MHz splits a line by 1 mT. Vzz is the electric field gradient's principal value of largest size, and η is |Vxx − Vyy|/|Vzz|. In the methods other than HSE06, b and Vzz are from the principal values whose axes lie nearest to HSE06's. An atom's spin is the net spin, in electrons, of all the space that is nearer to it than to any other atom, so a vacancy's is shared among its neighbours. The parts by angular momentum are those within its PAW sphere, which misses much of a diffuse orbital and can take in some of a neighbour's. Places are in Å from the defect's middle. They and the axes are in the Cartesian frame of the primitive cell below. A small v is a vacancy.", "notes": ["Another state, with S = 0, was relaxed too, and in HSE06 lies 0.25 eV above this one.", "In PBEsol on the mesh a level is partly filled, or a filled one lies above an empty one, so there the state isn't a gapped ground state at this spin."], "structure_in_HSE06": {"in_words": "One H lies between the sites, with 1 O at 0.98 Å. A 4-fold site of Zn is empty, 1.01 Å from the H.", "atoms_as_element_x_y_z_spin": ["H -0.43 -0.25 -0.05 0.00", "O -1.17 -0.68 -0.53 0.00", "O 0.41 0.24 1.92 0.06", "O 2.26 -0.80 -0.66 0.84", "O 0.43 2.36 -0.66 0.84", "Zn -1.18 -2.62 0.09 0.00", "Zn -2.86 0.29 0.09 0.00", "Zn -1.16 -0.67 -2.59 0.00"]}, "spin_on_all_atoms_by_element": {"HSE06": {"H": 0.0, "O": 1.96, "Zn": 0.04}, "DD-PBE0": {"H": 0.0, "O": 1.95, "Zn": 0.05}, "r²SCAN": {"H": 0.0, "O": 1.8, "Zn": 0.2}, "PBEsol": {"H": 0.0, "O": 1.7, "Zn": 0.31}, "PBEsol on the mesh": {"H": 0.0, "O": 1.71, "Zn": 0.29}}, "isotopes": {"¹H": {"I": "1/2", "γ/2π_MHz/T": 42.577, "natural_abundance_percent": 99.9885, "tests_on_radicals": {"with s-like spin": {"all_electron_a_in_HSE06_MHz": 1440, "VASP's_error_percent": {"HSE06": 0, "r²SCAN": 1, "PBEsol": 0}}}}, "¹⁷O": {"I": "5/2", "γ/2π_MHz/T": -5.774, "Q_barn": -0.0256, "natural_abundance_percent": 0.038, "tests_on_radicals": {"with s-like spin": {"all_electron_a_in_HSE06_MHz": -275, "VASP's_error_percent": {"HSE06": 3, "r²SCAN": 15, "PBEsol": 6}}, "with pure p spin": {"all_electron_a_in_HSE06_MHz": -58.8, "VASP's_error_percent": {"HSE06": 5, "r²SCAN": 69, "PBEsol": 19}}, "VASP's_error_in_b_in_HSE06_percent": 2}}, "⁶⁷Zn": {"I": "5/2", "γ/2π_MHz/T": 2.669, "Q_barn": 0.122, "natural_abundance_percent": 4.1, "tests_on_radicals": {"with s-like spin": {"all_electron_a_in_HSE06_MHz": 577, "VASP's_error_percent": {"HSE06": -2, "r²SCAN": -1, "PBEsol": 0}}, "VASP's_error_in_b_in_HSE06_percent": 3}}}, "about_the_shells": "No symmetry was imposed on the runs. The approximate point group has those of the crystal's operations that keep the nearby atoms within 0.07 Å (0.2 Å in a flexible network, if its bonds match), and the main spins and their couplings within 15%, in HSE06 or on a mesh if one was run. Spins and tensors are averaged over it, since the supercell and its k-point often have less symmetry than the defect. Where they split like nuclei by more than that, the group found is too low. A shell is the nuclei of one element that lie about as far from the defect's middle and whose principal values match within about 5% of the largest, by symmetry or by chance. Its values are their mean, and its place, neighbours and axis are those of one of them. Only the defect's own atoms, those with the most spin and the most strongly coupled are given, and none that lies nearly as close to the defect's image in the next cell. The values are for one frozen structure, whose spin can be gathered on fewer atoms than ESR finds. A real centre that hops or tunnels between like distortions shows their average, and one on another of the host's sites may differ.", "approximate_point_group": "Cs", "shells": [{"nucleus": "¹H", "count": 1, "role": "the defect's own", "place_Å": "-0.43 -0.25 -0.05", "from_the_nearest_atom_with_the_most_spin_Å": 2.81, "neighbours": "1 O at 0.98 Å", "spin_on_each_atom": {"HSE06": 0.001, "DD-PBE0": 0.001, "r²SCAN": -0.002, "PBEsol": 0.0, "PBEsol on the mesh": -0.001}, "isotropic_a_MHz": {"HSE06": 0.1, "DD-PBE0": 0.1, "r²SCAN": -0.08, "PBEsol": -0.08, "PBEsol on the mesh": -0.08}, "axial_b_MHz": {"HSE06": -1.45, "DD-PBE0": -1.4, "r²SCAN": -0.64, "PBEsol": -0.45, "PBEsol on the mesh": -0.47}, "principal_values_in_HSE06_MHz": [-2.81, 2.64, 0.46], "axis_of_b_in_HSE06": "0.20 0.12 0.97"}, {"nucleus": "¹⁷O", "count": 2, "role": "the one with the most spin in HSE06", "place_Å": "2.26 -0.80 -0.66", "neighbours": "3 Zn at 2.01 to 2.02 Å", "spin_on_each_atom": {"HSE06": 0.842, "DD-PBE0": 0.826, "r²SCAN": 0.514, "PBEsol": 0.379, "PBEsol on the mesh": 0.411}, "spin_in_its_sphere_in_HSE06": {"s": 0.013, "p": 0.671}, "isotropic_a_MHz": {"HSE06": -25.9, "DD-PBE0": -24.6, "r²SCAN": -30.8, "PBEsol": -7.79, "PBEsol on the mesh": -8.41}, "core's_part_of_a_in_HSE06_MHz": 53.3, "axial_b_MHz": {"HSE06": -61.7, "DD-PBE0": -60.7, "r²SCAN": -37.1, "PBEsol": -24.5, "PBEsol on the mesh": -27.1}, "principal_values_in_HSE06_MHz": [-149, 35.9, 35.6], "axis_of_b_in_HSE06": "0.80 -0.47 -0.37", "quadrupole_coupling_eQVzz/h_MHz": {"HSE06": -13.2, "DD-PBE0": -12.9, "r²SCAN": -5.79, "PBEsol": -2.16, "PBEsol on the mesh": -2.86}, "η_in_HSE06": 0.0}, {"nucleus": "¹⁷O", "count": 1, "place_Å": "0.41 0.24 1.92", "from_the_nearest_atom_with_the_most_spin_Å": 3.34, "neighbours": "3 Zn at 1.93 Å and 1 H at 2.20 Å", "spin_on_each_atom": {"HSE06": 0.06, "DD-PBE0": 0.066, "r²SCAN": 0.097, "PBEsol": 0.079, "PBEsol on the mesh": 0.092}, "spin_in_its_sphere_in_HSE06": {"s": 0.002, "p": 0.055}, "isotropic_a_MHz": {"HSE06": -6.0, "DD-PBE0": -6.11, "r²SCAN": -7.64, "PBEsol": -2.82, "PBEsol on the mesh": -3.31}, "core's_part_of_a_in_HSE06_MHz": 4.41, "axial_b_MHz": {"HSE06": -4.1, "DD-PBE0": -4.49, "r²SCAN": -5.56, "PBEsol": -3.69, "PBEsol on the mesh": -4.54}, "principal_values_in_HSE06_MHz": [-14.2, -3.03, -0.78], "axis_of_b_in_HSE06": "-0.26 -0.15 0.95", "quadrupole_coupling_eQVzz/h_MHz": {"HSE06": 1.31, "DD-PBE0": 1.26, "r²SCAN": 1.58, "PBEsol": 1.94, "PBEsol on the mesh": 1.58}, "η_in_HSE06": 0.02}, {"nucleus": "⁶⁷Zn", "count": 2, "place_Å": "2.05 -2.65 0.10", "from_the_nearest_atom_with_the_most_spin_Å": 2.01, "neighbours": "4 O at 1.94 to 2.01 Å", "spin_on_each_atom": {"HSE06": 0.005, "DD-PBE0": 0.006, "r²SCAN": 0.012, "PBEsol": 0.017, "PBEsol on the mesh": 0.017}, "spin_in_its_sphere_in_HSE06": {"s": -0.005, "p": -0.006, "d": 0.017}, "isotropic_a_MHz": {"HSE06": -9.52, "DD-PBE0": -9.58, "r²SCAN": -9.69, "PBEsol": -7.29, "PBEsol on the mesh": -7.4}, "axial_b_MHz": {"HSE06": -0.92, "DD-PBE0": -0.96, "r²SCAN": -0.95, "PBEsol": -0.9, "PBEsol on the mesh": -0.94}, "principal_values_in_HSE06_MHz": [-11.4, -8.99, -8.21], "axis_of_b_in_HSE06": "0.51 0.30 0.81", "quadrupole_coupling_eQVzz/h_MHz": {"HSE06": 14.6, "DD-PBE0": 14.4, "r²SCAN": 10.8, "PBEsol": 9.55, "PBEsol on the mesh": 9.55}, "η_in_HSE06": 0.26}, {"nucleus": "⁶⁷Zn", "count": 2, "place_Å": "3.75 0.30 0.10", "from_the_nearest_atom_with_the_most_spin_Å": 2.01, "neighbours": "4 O at 1.94 to 2.01 Å", "spin_on_each_atom": {"HSE06": 0.005, "DD-PBE0": 0.006, "r²SCAN": 0.013, "PBEsol": 0.017, "PBEsol on the mesh": 0.017}, "spin_in_its_sphere_in_HSE06": {"s": -0.005, "p": -0.006, "d": 0.017}, "isotropic_a_MHz": {"HSE06": -9.49, "DD-PBE0": -9.54, "r²SCAN": -9.97, "PBEsol": -7.42, "PBEsol on the mesh": -7.45}, "axial_b_MHz": {"HSE06": -0.92, "DD-PBE0": -0.96, "r²SCAN": -1.06, "PBEsol": -0.95, "PBEsol on the mesh": -0.9}, "principal_values_in_HSE06_MHz": [-11.3, -8.96, -8.18], "axis_of_b_in_HSE06": "-0.01 -0.59 0.81", "quadrupole_coupling_eQVzz/h_MHz": {"HSE06": 14.2, "DD-PBE0": 14.1, "r²SCAN": 10.4, "PBEsol": 8.85, "PBEsol on the mesh": 9.12}, "η_in_HSE06": 0.28}, {"nucleus": "⁶⁷Zn", "count": 2, "place_Å": "2.06 -0.68 -2.67", "from_the_nearest_atom_with_the_most_spin_Å": 2.02, "neighbours": "4 O at 1.94 to 2.02 Å", "spin_on_each_atom": {"HSE06": 0.009, "DD-PBE0": 0.01, "r²SCAN": 0.017, "PBEsol": 0.019, "PBEsol on the mesh": 0.021}, "spin_in_its_sphere_in_HSE06": {"s": -0.005, "p": -0.005, "d": 0.019}, "isotropic_a_MHz": {"HSE06": -9.65, "DD-PBE0": -9.73, "r²SCAN": -9.9, "PBEsol": -6.94, "PBEsol on the mesh": -7.34}, "axial_b_MHz": {"HSE06": 1.18, "DD-PBE0": 1.23, "r²SCAN": 1.22, "PBEsol": 0.95, "PBEsol on the mesh": 1.11}, "principal_values_in_HSE06_MHz": [-10.9, -10.8, -7.29], "axis_of_b_in_HSE06": "0.55 -0.33 0.77", "quadrupole_coupling_eQVzz/h_MHz": {"HSE06": 15.4, "DD-PBE0": 15.2, "r²SCAN": 9.64, "PBEsol": 7.4, "PBEsol on the mesh": 8.35}, "η_in_HSE06": 0.2}, {"nucleus": "¹⁷O", "count": 2, "place_Å": "3.67 -3.48 -0.58", "from_the_nearest_atom_with_the_most_spin_Å": 3.04, "neighbours": "4 Zn at 1.95 to 1.98 Å", "spin_on_each_atom": {"HSE06": 0.032, "DD-PBE0": 0.034, "r²SCAN": 0.041, "PBEsol": 0.04, "PBEsol on the mesh": 0.042}, "spin_in_its_sphere_in_HSE06": {"s": 0.001, "p": 0.03}, "isotropic_a_MHz": {"HSE06": -1.88, "DD-PBE0": -1.76, "r²SCAN": -2.09, "PBEsol": -0.47, "PBEsol on the mesh": -0.75}, "core's_part_of_a_in_HSE06_MHz": 2.51, "axial_b_MHz": {"HSE06": -3.0, "DD-PBE0": -3.16, "r²SCAN": -3.24, "PBEsol": -2.68, "PBEsol on the mesh": -2.92}, "principal_values_in_HSE06_MHz": [-7.88, 1.15, 1.1], "axis_of_b_in_HSE06": "-0.63 0.77 0.08", "quadrupole_coupling_eQVzz/h_MHz": {"HSE06": -0.67, "DD-PBE0": -0.71, "r²SCAN": -0.67, "PBEsol": -0.53, "PBEsol on the mesh": -0.54}, "η_in_HSE06": 0.27}, {"nucleus": "¹⁷O", "count": 2, "place_Å": "5.29 -0.69 -0.58", "from_the_nearest_atom_with_the_most_spin_Å": 3.04, "neighbours": "4 Zn at 1.95 to 1.99 Å", "spin_on_each_atom": {"HSE06": 0.032, "DD-PBE0": 0.034, "r²SCAN": 0.046, "PBEsol": 0.044, "PBEsol on the mesh": 0.043}, "spin_in_its_sphere_in_HSE06": {"s": 0.001, "p": 0.03}, "isotropic_a_MHz": {"HSE06": -1.8, "DD-PBE0": -1.67, "r²SCAN": -2.58, "PBEsol": -0.76, "PBEsol on the mesh": -0.83}, "core's_part_of_a_in_HSE06_MHz": 2.5, "axial_b_MHz": {"HSE06": -3.01, "DD-PBE0": -3.15, "r²SCAN": -3.82, "PBEsol": -3.24, "PBEsol on the mesh": -3.16}, "principal_values_in_HSE06_MHz": [-7.81, 1.22, 1.2], "axis_of_b_in_HSE06": "0.98 -0.16 -0.08", "quadrupole_coupling_eQVzz/h_MHz": {"HSE06": -0.68, "DD-PBE0": -0.71, "r²SCAN": -0.68, "PBEsol": -0.52, "PBEsol on the mesh": -0.55}, "η_in_HSE06": 0.29}], "agreement_between_methods": {"about": "Each is against HSE06. The overlap is 1 − Σ|s − s′|/Σ(|s| + |s′|) over all atoms, and is 1 where their spins are the same. The counts and the mean are over the shells above that have a principal value of 5 MHz or more in HSE06, and the mean is of the changes' sizes, in the principal value whose axis lies nearest to that of HSE06's largest. DD-PBE0 has nearly HSE06's share of exact exchange in this host, so their agreement is little test.", "DD-PBE0": {"overlap_of_the_atoms'_spins": 0.98, "shells_with_the_same_sign_of_a": "7 of 7", "same_strongest_shell": true, "mean_change_in_the_largest_principal_value_percent": 2}, "r²SCAN": {"overlap_of_the_atoms'_spins": 0.67, "shells_with_the_same_sign_of_a": "7 of 7", "same_strongest_shell": true, "mean_change_in_the_largest_principal_value_percent": 16}, "PBEsol": {"overlap_of_the_atoms'_spins": 0.54, "shells_with_the_same_sign_of_a": "7 of 7", "same_strongest_shell": true, "mean_change_in_the_largest_principal_value_percent": 28}}, "host_crystal": {"space_group": "P6_3mc", "primitive_cell_Å": ["3.2354 0.0000 0.0000", "-1.6177 2.8020 0.0000", "0.0000 0.0000 5.2115"], "supercell_matrix": [[2, 4, -1], [1, -3, -1], [-4, -3, -1]], "nearest_image_Å": 12.4}, "run_times": ["a rough start in PBEsol or PBEsol+U, an HSE06 relaxation, and the couplings in HSE06 and then in the three other methods, and in PBEsol on a mesh, in VASP (140 atoms): 7,130 s on 32 vCPUs (AMD EPYC).", "a rough start in PBEsol or PBEsol+U and an HSE06 relaxation of the other state, in VASP (140 atoms): 4,168 s on 32 vCPUs (AMD EPYC)."]}